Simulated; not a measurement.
{"formula": "Na3Ce2YSe6", "space_group": "C2/m", "property": "band gap", "method": {"name": "HSE06, without phonons or spin–orbit coupling", "program": "dft", "known_error": "We have no test on such magnets, and in our tests on 44 magnetic insulators of 3d metals HSE06 missed the measured gap by 0.7 eV on average."}, "notes": ["Coordinates of k are in the reciprocal axes of the conventional cell.", "The remaining notes are on the crystal's structure and ground state.", "r²SCAN leaves the 4f electron of trivalent Ce at the Fermi level, which can make an insulator a metal. A partly filled 4f shell has several states in r²SCAN, and a calculation can end in one that is up to 0.1 eV per atom above the lowest.", "r²SCAN+rVV10 can choose the wrong magnetic order, or give one to a crystal that really has none."], "caution": "The crystal's structure or ground state is in some doubt; see the notes after the results.", "structure": {"cell": {"a": 7.341, "b": 12.717, "c": 7.278, "beta": 109.67}, "sites": [["Na", "2a", 0, 0, 0], ["Na", "4g", 0, 0.3324, 0], ["Ce", "4h", 0, 0.1666, 0.5], ["Y", "2d", 0, 0.5, 0.5], ["Se", "4i", 0.255, 0, 0.737], ["Se", "8j", 0.2415, 0.3379, 0.7382]], "relaxed_in": "r²SCAN+rVV10", "starting_structure": "a calculated one from the Alexandria database"}, "values": {"band_gap_eV": 2.86, "gap_type": "indirect", "valence_top_at": "Γ", "conduction_bottom_at": "zone-boundary point k = (0, 1, 0)", "least_direct_gap_eV": 3.07, "least_direct_gap_at": "zone-boundary point k = (0, 1, 0)"}, "ground_state": {"method": "r²SCAN+rVV10", "program": "dft", "energy_above_hull_meV_per_atom": 3, "band_gap_eV": 0.94, "magnetic_order": "antiferromagnetic", "kind_of_order_is_decided_in_this_method": false}, "notes_on_the_results": {"notes": ["The remaining notes are on the crystal's structure and ground state.", "The magnetic order is undecided, since the lowest states are too close to rank with confidence.", "The gap depends on the order: in r²SCAN+rVV10 and on the same k-points, another state, with a net moment of 2.0 μB per formula unit, has a gap that is 0.12 eV narrower."]}, "run_times": {"this_property": ["HSE06 single point with band energies (12 atoms, 3×3×3 k-mesh, bands at 6 k-points, spin-polarised): 7.0 min on 16 vCPUs (Intel Xeon)."]}}